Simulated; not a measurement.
{"formula": "C", "space_group": "Fd-3m", "property": "point defect", "of": {"defect": "Pd on C's site"}, "method": {"name": "DD-RSH-CAM supercell at one k-point, with the atoms relaxed from where r²SCAN left them after a search in PBEsol, and corrected for its size, with r²SCAN's changes of energy in a larger supercell of 280 atoms", "program": "VASP 6.6.1, with our DFT code for the band gap and the permittivities, and pydefect 0.10.1 for the correction", "known_error": "Only four levels of V to Ni in semiconductors were checked, which were 0.5 eV from measured ones on average and up to 1.2; those tests had no larger supercell, no relaxation in the hybrid and no 4d or 5d guest. This method failed a later check on impurities of many sorts, though it would have passed without the cases in Ge. It missed 6 of 24 measured levels, and we allowed at most a fifth. With each missed one put at a band edge, it was off by 19% of the gap on average, and a guess of mid-gap by 28%. That leaves out 82 more, which it hadn't settled or hadn't been run for. Of the 17 in hosts other than Ge it missed 3, and was off by 14%, against that guess's 25%."}, "notes": ["Where Pd has a partly filled d or f shell, its levels are less sure, since its starting structures and spins come from semilocal functionals, and a hybrid too can misplace such a shell.", "Each charge's spin was chosen at a k-point that splits degenerate levels, and in PBEsol unless another came close there, so a higher one may be the true one. Only the nearest neighbours are listed, so longer bonds may be left out.", "The remaining notes are on the crystal's structure and ground state.", "A real form can lie above another if it is made at high pressure or temperature. DFT can also misrank two forms, as r²SCAN puts rutile above anatase, and hcp Co above bcc.", "The gap in r²SCAN is typically 20 to 30% too narrow, by our tests."], "caution": "Some of these results are doubtful; see the notes after them.", "values": {"host_band_gap_eV": 5.57, "stable_charges": [2, 1, 0, -1, -2], "transition_levels": [{"charges": "+2/+1", "above_valence_band_eV": 1.23, "below_conduction_band_eV": 4.35}, {"charges": "+1/0", "above_valence_band_eV": 2.52, "below_conduction_band_eV": 3.06}, {"charges": "0/-1", "above_valence_band_eV": 3.85, "below_conduction_band_eV": 1.72}, {"charges": "-1/-2", "above_valence_band_eV": 5.07, "below_conduction_band_eV": 0.5}], "capture_of_a_carrier": {"charge_before": 1, "captures": "electron", "zero_phonon_line_eV": 3.06, "relaxation_energy_eV": 0.29, "mean_phonon_energy_meV": 83, "huang_rhys_factor": 3.6, "classical_barrier_to_nonradiative_capture_eV": 6.47, "emission_peak_if_radiative_eV": 2.76, "emission_width_at_300_K_eV": 0.38}}, "structure": {"origin_choice": 2, "cell": {"a": 3.56}, "sites": [["C", "8a", 0.125, 0.125, 0.125]], "relaxed_in": "r²SCAN", "starting_structure": "a measured one from the Crystallography Open Database"}, "ground_state": {"method": "r²SCAN", "program": "our DFT code", "energy_above_hull_meV_per_atom": 113, "magnetic_order": "none"}, "notes_on_the_results": {"notes": ["Charges from +2 to −4 were calculated, in a supercell of 128 atoms whose images lie 10.1 Å apart. There, at one mean-value k-point, away from Γ, VASP relaxed 23 defect structures with PBEsol, and then, with r²SCAN, the best at each charge that the defect held. A relaxation stops, often at its first step in the second functional, once it is predicted to gain under 4 meV more in the first or 8 meV in the second, and that gain is counted. One that runs out of steps may have up to 50 meV left. The size correction (after Kumagai and Oba) uses a static permittivity of 5.8.", "VASP then relaxed the perfect cell and seven of the defect's structures in DD-RSH-CAM, on the same lattice. The perfect cell's atoms hardly moved. The valence-band top is the perfect cell's highest level, moved by r²SCAN's step from its k-point to the true top, and the gap of 5.6 eV is DD-RSH-CAM's by our DFT code. DD-RSH-CAM's share of exact exchange falls from 100% at short range to 17% at long range, which is the inverse of the crystal's electronic permittivity, and is half way between at 0.3 Å.", "With r²SCAN, VASP also relaxed the states that are stable or nearly so in a larger supercell, of 280 atoms whose images lie 12.8 Å apart, and corrected them likewise. That changed their energies by −0.22 eV at +2, −0.07 eV at +1, +0.04 eV at 0, −0.23 eV at −1 and −0.44 eV at −2. DD-RSH-CAM wasn't run in that cell, and its energies at those charges are given the same changes. A still larger cell might move a level by up to as much again, either way.", "As the Fermi level rises through the gap, the defect's charge goes from +2 to +1, then 0, then −1, then −2. (+2/+1) lies 1.23 eV above the valence-band top and 4.35 eV below the conduction-band bottom. (+1/0) lies 2.52 eV above the valence-band top and 3.06 eV below the conduction-band bottom. (0/−1) lies 3.85 eV above the valence-band top and 1.72 eV below the conduction-band bottom. (−1/−2) lies 5.07 eV above the valence-band top and 0.50 eV below the conduction-band bottom.", "Counting from the valence-band top, the study from r²SCAN's energies, in HSE06's gap of 5.3 eV, has (+2/+1) at 1.19 eV; (+1/0) at 2.47 eV; (0/−1) at 3.76 eV; (−1/−2) at 4.97 eV. That puts (+2/+1) 4.11 eV, (+1/0) 2.83 eV, (0/−1) 1.54 eV and (−1/−2) 0.34 eV below HSE06's conduction-band bottom.", "At a charge of −2, with two unpaired electrons and 42% of the atoms' spin on one Pd, it has 4 C at 1.86 to 1.88 Å, where C had 4 C at 1.54 Å. At a charge of −1, with one unpaired electron and 71% of the atoms' spin on one Pd and two C, it has 4 C at 1.81 to 1.90 Å, where C had 4 C at 1.54 Å. At a charge of 0, it has 4 C at 1.81 to 1.87 Å, where C had 4 C at 1.54 Å. At a charge of +1, with one unpaired electron and 71% of the atoms' spin on one Pd and two C, it has 4 C at 1.84 Å, where C had 4 C at 1.54 Å. At a charge of +2, it has 4 C at 1.84 Å, where C had 4 C at 1.54 Å.", "The defect's own relaxation in DD-RSH-CAM gained 0.00 eV at +2, 0.01 eV at +1, 0.01 eV at 0, 0.01 eV at −1, 0.01 eV at −2, 0.00 eV at −3 and 0.02 eV at −4.", "At a charge of +1 the defect can capture an electron from the conduction-band bottom, which frees 3.06 eV. The atoms then move, by 1.6 amu^½ Å in mass-weighted distance, and give 0.29 eV to phonons, so the emission peaks at 2.76 eV. By the forces that set off that motion, the phonons' mean energy is 83 meV, and so the Huang–Rhys factor is 3.6. That makes the band 0.37 eV wide at half its height in the cold, and 0.38 eV at 300 K. The two states' parabolas cross 6.5 eV up, which is the classical barrier to capture without light. Any error in DD-RSH-CAM's gap passes into these energies. Stiff modes rule the phonons' mean energy, so the Huang–Rhys factor is a lower bound. This isn't the light of a transition within Pd's own d or f shells, which wasn't calculated. This hybrid's light wasn't checked against measurement.", "In r²SCAN another spin lay about as low at a charge of 0. The hybrid may not have been run with that spin, so such a charge may be more stable than it seems here.", "The functionals r²SCAN, HSE06 and DD-RSH-CAM agree that this defect can turn positive (a donor level) or negative (an acceptor level), and that it is stable at a charge of +2, +1, 0, −1 and −2. A level counts here however deep it is, and needn't dope the crystal. Of the levels that can be compared, (+1/0) differs most: r²SCAN, HSE06 and DD-RSH-CAM put it 47%, 43% and 45% of the way up their gaps, and differ by 4% of the gap. These results aren't independent: each hybrid starts from r²SCAN's structures and spins and tries no other charge, and r²SCAN takes HSE06's band edges.", "Across a series of dopants on C's site in this crystal, r²SCAN, HSE06 and DD-RSH-CAM agree on the trend of the levels that all three give as values. Among 16 dopants, 226 pairs of those levels have the same charges and lie at least 5% of the gap apart in some functional, and all three put 226 of these pairs in the same order. That leaves out any level that one of them doesn't settle, on which they may agree less. On whether a dopant can turn positive, negative, both or neither anywhere in the gap, they agree for 14 of the 15 whose stable charges all three give.", "The remaining notes are on the crystal's structure and ground state.", "Another structure of this formula, a measured one (COD 1200018) in space group R-3m, whose strongest bonds, judged by their lengths, form layers, lies 113 meV per atom below the crystal."]}, "run_times": {"this_property": ["Our DFT code, r²SCAN DFPT permittivity and Born charges with their ground state (2 atoms, 9×9×9 k-mesh, further k-points of its own for the field's response): 3 s on 4 vCPUs (Intel Xeon 6975P-C).", "Our DFT code, RPA@r²SCAN dielectric matrix at one q-point with its ground state (2 atoms, 3×3×3 k-mesh, 101 empty bands, 150 eV screening cutoff): 1 s on 4 vCPUs (AMD EPYC).", "Our DFT code, DD-RSH-CAM single point (2 atoms, 432 k-points): 1 s on 16 vCPUs (AMD EPYC).", "Our DFT code, DD-RSH-CAM's screened stand-in single point with band energies (2 atoms, 432 k-points, bands at 2 k-points): 2 s on 16 vCPUs (AMD EPYC).", "Our DFT code, r²SCAN single point (2 atoms, 9×9×9 k-mesh): 3 s on 4 vCPUs (AMD EPYC).", "Our DFT code, HSE06 single point with band energies (2 atoms, 432 k-points, bands at 2 k-points): 3 s on 16 vCPUs (Intel Xeon).", "Our DFT code, r²SCAN single point with band energies (2 atoms, 12×12×12 k-mesh, bands at 4 k-points): 2 s on 4 vCPUs (AMD EPYC).", "Our DFT code, r²SCAN DFPT Γ-point phonons, permittivity and Born charges with their ground state (2 atoms, 9×9×9 k-mesh, further k-points of its own for the field's response): 4 s on 4 vCPUs (AMD EPYC).", "pydefect, finite-size charge corrections, 35 runs: 2 to 4 s each on 4 vCPUs (AMD EPYC), summing to 77 s.", "Its runs, timed or not, include those on the perfect crystal, and the semilocal search for the defect's structures."]}}